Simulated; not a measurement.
{"formula": "CdZn4Te4S", "space_group": "Imm2", "property": "point defect", "of": {"defect": "In on Cd's site"}, "method": {"name": "HSE06 supercell at one k-point, with the atoms held where r²SCAN+rVV10 left them after a search in PBEsol, and corrected for its size", "program": "VASP 6.6.1, with our DFT code for the band gap and the permittivities, and pydefect 0.10.1 for the correction", "known_error": "Twenty donors' levels were 0.13 eV from measured ones on average, but the eight deeper than 0.1 eV were 0.3 off and the worst 1.2."}, "notes": ["Charges from +1 to −1 were calculated, in a supercell of 50 atoms whose images lie 10.5 Å apart. There, at one mean-value k-point, away from Γ, VASP relaxed eleven defect structures with PBEsol, and then, with r²SCAN+rVV10, the best at each charge that the defect held. A relaxation stops, often at its first step in the second functional, once it is predicted to gain under 4 meV more in the first or 8 meV in the second, and that gain is counted. One that runs out of steps may have up to 50 meV left. The size correction (after Kumagai and Oba) uses a static permittivity of 10.2 to 10.3 by axis.", "Only the nearest neighbours are listed, so longer bonds may be left out.", "The remaining notes are on the crystal's structure and ground state.", "The gap in r²SCAN+rVV10 is typically 20 to 30% too narrow, by our tests.", "With spin–orbit coupling a gap in r²SCAN+rVV10 is usually too narrow, so it needn't be nearer the real one than the gap without."], "caution": "Some of these results are doubtful; see the notes after them.", "structure": {"cell": {"a": 4.276, "b": 21.19, "c": 6.039}, "sites": [["Cd", "2a", 0, 0, 0], ["Zn", "4d", 0, 0.2031, 0.0543], ["Zn", "4d", 0, 0.4078, 0.0528], ["Te", "4d", 0, 0.1009, 0.3018], ["Te", "4d", 0, 0.3045, 0.3023], ["S", "2b", 0, 0.5, 0.2638]], "relaxed_in": "r²SCAN+rVV10", "starting_structure": "a calculated one, made by putting other elements into a structure from the Materials Project or the Crystallography Open Database and relaxing it with the learned potential PET-OMat"}, "values": {"host_band_gap_eV": 2.01, "stable_charges": [1, 0, -1], "transition_levels": [{"charges": "+1/0", "above_valence_band_eV": 1.67, "below_conduction_band_eV": 0.34}, {"charges": "0/-1", "above_valence_band_eV": 1.68, "below_conduction_band_eV": 0.33}]}, "ground_state": {"method": "r²SCAN+rVV10", "program": "our DFT code", "energy_above_hull_meV_per_atom": 28, "magnetic_order": "none"}, "notes_on_the_results": {"notes": ["VASP then ran HSE06 on four of the defect's structures and on the perfect cell, with the atoms held. Those are the states that were stable in r²SCAN or might become so, and the hybrid hasn't tested any other charge. The valence-band top is the perfect cell's highest level, moved by r²SCAN's step from its k-point to the true top, and the gap of 2.0 eV is HSE06's by our DFT code. These values leave out spin–orbit coupling, which narrows the ground state's gap by 0.20 eV.", "As the Fermi level rises through the gap, the defect's charge goes from +1 to 0, then −1. (+1/0) lies 1.67 eV above the valence-band top and 0.34 eV below the conduction-band bottom. (0/−1) lies 1.68 eV above the valence-band top and 0.33 eV below the conduction-band bottom.", "Counting from the valence-band top, the study from r²SCAN+rVV10's energies, in the same gap, has (+1/0) at 1.45 eV; (0/−1) unsettled at 1.72 eV. That study's energy at a charge of 0 isn't plain r²SCAN's, whose self-interaction tends to spread a carrier. The trapped electron's energy is taken from its orbital, as calculated in the same structure without that carrier. Not all of that study's levels are settled.", "At a charge of +1, it has 2 S at 2.53 Å and 2 Te at 2.77 Å, where Cd had 2 S at 2.57 Å and 2 Te at 2.81 Å. At a charge of 0, with one unpaired electron and 41% of the atoms' spin on one In, it has 2 S at 2.69 Å and 2 Te at 2.93 Å, where Cd had 2 S at 2.57 Å and 2 Te at 2.81 Å. At a charge of −1, it has 2 S at 2.84 Å and 2 Te at 3.11 to 3.18 Å, where Cd had 2 S at 2.57 Å and 2 Te at 2.81 Å, and lies 0.6 Å off the site.", "With self-interaction taken out, the study in r²SCAN traps an electron 0.56 eV from the conduction-band bottom, at a charge of 0. Methods can differ by half an eV or more on such a carrier, even on one structure.", "The charge 0 is stable by only 0.01 eV, which is within this method's error, so it may not be stable at all."]}, "run_times": {"this_property": ["Our DFT code, r²SCAN single point (10 atoms, 36 k-points): 5 s on 4 vCPUs (AMD EPYC 9R45).", "Our DFT code, r²SCAN single point (10 atoms, 200 k-points): 8 s on 16 vCPUs (Intel Xeon).", "Our DFT code, r²SCAN single point with band energies, 3 runs (10 atoms): from 15 s (36 k-points, bands at 4 k-points) to 32 s (36 k-points, bands at 60 k-points) on 4 vCPUs (Intel Xeon), summing to 68 s.", "Our DFT code, HSE06 single point with band energies (10 atoms, 48 k-points, bands at 1 k-point): 57 s on 16 vCPUs (AMD EPYC).", "Our DFT code, r²SCAN DFPT Γ-point phonons, permittivity and Born charges with their ground state (10 atoms, 64 k-points, 432-point k-mesh for the density and further k-points of its own for the field's response): 7 s on one H100 GPU.", "pydefect, finite-size charge corrections, 18 runs: 2 to 3 s each on 4 vCPUs (AMD EPYC), summing to 49 s.", "Its runs, timed or not, include those on the perfect crystal, and the semilocal search for the defect's structures."]}}